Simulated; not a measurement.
{"formula": "LiAlSi4O10", "space_group": "P2/c", "property": "orbital make-up of the electronic states", "method": {"name": "r²SCAN, with Löwdin's projections of the states", "program": "our DFT code", "known_error": "In our tests on 61 crystals, our DFT code and VASP agreed within 0.05 eV on a centre and 1 point on a share nine times in ten, but another choice of orbitals often changes a share by 10 to 60% of itself, and typically moves a centre by 0.1 eV, or by 0.3 for an early metal's d and 0.7 for a metal's p."}, "notes": ["Our DFT code projects the states on free atoms' orbitals, made orthogonal by Löwdin's method, and our own script averages over energy, so counts and shares are approximate.", "A shell's centre is the mean energy of the middle 80% of its filled states, over all its element's atoms, and its marks are the means around their 10% and 90% points. Its count includes its share of the bonds, so a formally empty shell has one too.", "What a shell has below the lowest energy that is counted, as in the 2s bands of N, O and F, is left out, so its count can be short.", "Energies are from the valence-band top, and states are counted down to −12 eV. A shell may have gaps between its marks, so its centre is a mean and needn't be a level. Weight in a distant band can pull a mark far out, and the centre too.", "The shares of the highest filled and the lowest empty state are means over any states that are degenerate with them. Those within 0.3 eV can differ, since a flatter band nearby can outweigh that state.", "The remaining notes are on the crystal's structure and ground state.", "The gap in r²SCAN is typically 20 to 30% too narrow, by our tests."], "caution": "Some of these results are doubtful; see the notes after them.", "structure": {"cell": {"a": 7.656, "b": 5.138, "c": 11.794, "beta": 113.05}, "sites": [["Li", "2e", 0, 0.2558, 0.25], ["Al", "2e", 0, 0.7561, 0.25], ["Si", "4g", 0.2891, 0.4836, 0.4981], ["Si", "4g", 0.2891, 0.0135, 0.1477], ["O", "2b", 0.5, 0.5, 0], ["O", "2f", 0.5, 0.9669, 0.25], ["O", "4g", 0.1333, 0.4657, 0.8616], ["O", "4g", 0.1348, 0.0219, 0.7075], ["O", "4g", 0.2522, 0.1927, 0.5368], ["O", "4g", 0.2688, 0.3077, 0.095]], "relaxed_in": "r²SCAN", "starting_structure": "a measured one from the Crystallography Open Database"}, "values": {"filled_shells": {"Al 3p": {"electrons_per_atom": 0.7, "centre_eV": -3.39, "lower_mark_eV": -5.3, "upper_mark_eV": -1.3}, "Si 3p": {"electrons_per_atom": 0.9, "centre_eV": -4.42, "lower_mark_eV": -6.7, "upper_mark_eV": -1.8}, "O 2p": {"electrons_per_atom": 5.2, "centre_eV": -2.54, "lower_mark_eV": -6.4, "upper_mark_eV": -0.4}}, "shares_within_0.3_eV_of_the_valence_band_top_percent": {"O 2p": 98, "the rest": 1}, "shares_within_0.3_eV_of_the_conduction_band_bottom_percent": {"Si 3p": 4, "Al 3p": 2, "O 2p": 2, "the rest": 93}, "shares_of_the_highest_filled_state_percent": {"O 2p": 99, "the rest": 1}, "shares_of_the_lowest_empty_state_percent": {"Si 3p": 2, "the rest": 98}}, "ground_state": {"method": "r²SCAN", "program": "our DFT code", "energy_above_hull_meV_per_atom": 4, "magnetic_order": "none"}, "notes_on_the_results": {"notes": ["The rest of the states lies in shells that aren't named, such as most elements' outer s, or in no orbital, as between the atoms. At the conduction-band bottom it is so large that the named shells are a poor description. Most metals' empty p shells aren't projected on, so their neighbours' counts and shares take in part of that weight."]}, "run_times": {"this_property": ["Our DFT code, r²SCAN single point with density of states (32 atoms, 60 k-points, 440-point k-mesh for the density of states): 44 s on 16 vCPUs (AMD EPYC)."]}}